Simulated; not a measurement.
{"formula": "BaMn2N3", "space_group": "Cmcm", "property": "band gap", "method": {"name": "HSE06, without phonons or spin–orbit coupling", "program": "dft", "known_error": "In our tests HSE06 left no gap in two magnets that are measured to have one of about 1 eV or more."}, "notes": ["The calculation keeps the crystal's symmetry, so it could miss a gap that needs orbitals or charges to order, or atoms to pair.", "The remaining notes are on the crystal's structure and ground state.", "r²SCAN can give a metal moments that are too large, or that the real one lacks, and can choose the wrong order."], "caution": "The crystal's structure or ground state is in some doubt; see the notes after the results.", "values": {"band_gap_eV": 0.0}, "structure": {"cell": {"a": 7.893, "b": 9.833, "c": 4.809}, "sites": [["Ba", "4c", 0, 0.1827, 0.25], ["Mn", "8e", 0.3383, 0, 0], ["N", "4c", 0, 0.5793, 0.25], ["N", "8g", 0.2176, 0.9064, 0.25]], "relaxed_in": "r²SCAN", "starting_structure": "a calculated one from the Alexandria database"}, "ground_state": {"method": "r²SCAN", "program": "dft", "energy_above_hull_meV_per_atom": 144, "band_gap_eV": 0.0, "magnetic_order": "ferrimagnetic", "kind_of_order_is_decided_in_this_method": false}, "notes_on_the_results": {"notes": ["It isn't counted as a half-metal in HSE06: the majority spin has a gap of 0.38 eV, but the Fermi level lies at or beyond its lower edge.", "The remaining notes are on the crystal's structure and ground state.", "The magnetic order is undecided, since the lowest states are too close to rank with confidence.", "In its magnetic order, a distortion shifts atoms by up to 0.02 Å, which is averaged out in the structure that is given.", "Without a U, r²SCAN may turn an insulating nitride with moments into a metal: in our tests HSE06 opened a gap of over 0.3 eV in 12 of 40 such metals."]}, "run_times": {"this_property": ["HSE06 single point with band energies (12 atoms, 90 k-points, bands at 9 k-points, spin-polarised): 22 min on 16 vCPUs (Intel Xeon).", "PBEsol+U single point, 2 runs (12 atoms, 3×3×3 k-mesh, spin-polarised): 14 to 38 s each on 4 vCPUs (Intel Xeon).", "PBEsol+U search for the lowest filling of the orbitals (12 atoms, 3×3×3 k-mesh, spin-polarised, light settings): 86 s on 4 vCPUs (Intel Xeon).", "HSE06 single point (12 atoms, 90 k-points, spin-polarised): 3.7 min on 16 vCPUs (Intel Xeon).", "Together these used 7.1 vCPU-hours."]}}